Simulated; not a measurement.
{"step": "CHCHCHCHCHCC* + O* → CCHCHCHCHCC* + OH*", "face": "Mo(110)", "about": "Part of a network of reactions for the thermal atomic layer deposition of Mo on itself. The slab was cut from the crystal at rev-vdW-DF2's lattice (a = 3.149 Å), and is 6.7 Å thick, with its lowest 50% of atoms held. In rev-vdW-DF2's tests of this slab with Cl, CO and an adatom, a finer k-mesh than the energies' moved an energy of adsorption by up to 0.03 eV (1.5%), a wider cell (where the site was the same) by 0.02 eV (0.8%), and more held layers by 0.02 eV (0.9%), where the percentages are of those energies' mean size. ", "method": "Plane-wave PAW DFT in our DFT code. rev-vdW-DF2 made the structures and vibrations, from starts that learned potentials proposed, and r²SCAN+rVV10, optB88-vdW and RPBE are single points on those structures. optB88-vdW is close kin to rev-vdW-DF2, so their agreement shows little, and RPBE has no dispersion, so it binds large fragments too weakly. A star marks what is adsorbed. Each fragment is alone in its cell on a clean face, where a film that grows is crowded and rough. Energies are electronic, with no zero-point energy unless they say so. The slab is Mo64, with its lowest 32 atoms held, in a cell of 1.12 nm² by 22.5 Å, with a dipole correction. Its k-mesh is 2×2 shifted for structures and 3×3 for energies, which are extrapolated from a Gaussian smearing of 0.2 eV. Each energy had a search for lower electronic states. rev-vdW-DF2's also tested for a magnet, and the other methods have spin only where it found one. Wavenumbers are with the slab held still, so by the reduced mass the stretch of a bond to one of its atoms is too low, by up to about half where that atom is much the lighter. Reactants and products are each at their lowest found, and apart, from runs that aren't among those timed here. Atoms count as bonded within 1.22 times the sum of their covalent radii plus 0.1 Å, and hollows of different stacking aren't told apart.", "search": "The learned potential PET-MAD began 18 scans and 40 guesses with the bonds half made, and refined the lowest, which it also tried at 24 other places. Another learned potential climbed from 32 copies of the lowest tops. DFT tried 3 of the lowest paths, and a lower one may exist. Moves between sites and conformers are taken to be faster than the step. One calculator jumped between all these structures, which is the likely cause of any warning on its trajectory's energy.", "known_errors": ["Against 15 barriers of small molecules on Ru, Rh, Ir and NiAl, derived from measurements (three are those of functionals that match molecular beams, one of them RPBE), the mean absolute error was 0.41 eV (46% of the mean size) in rev-vdW-DF2, 0.50 (55%) in r²SCAN+rVV10, 0.35 (39%) in optB88-vdW and 0.16 (18%) in RPBE. On average rev-vdW-DF2 put the 7 from the gas 0.56 eV (77%) too low, the 5 splittings on the surface 0.29 eV (31%) too low and the 3 recombinations 0.28 eV (22%) too high. In rev-vdW-DF2, 29 differences between them of over 0.2 eV (0.87 on average) were 58% off, and 86% had the right sign. So rev-vdW-DF2 missed our pass mark (0.2 eV and 25%, with differences under 50% off and 85% right in sign). RPBE met it. Trends between faces are barely tested. No measured case had a halogen, a precursor or a large ligand, or was on Mo or a silicide.", "A random 162 steps were searched again on PET-MAD alone, about three times as hard and from another seed. In rev-vdW-DF2 its top was over 0.1 eV lower (about 14% of a typical barrier) in 24, and that much higher in 11. Only 10 of the lower ones were converged saddles that lead to the products, and those were at most 0.5 eV lower.", "As a test of the program alone, VASP made r²SCAN+rVV10 single points on the same structures for 1099 steps of smaller fragments without spin. Its barriers differed from our DFT code's by a mean 0.004 eV (0.6% of their mean size), and by at most 0.03."], "outcome": "The top is a saddle that was converged on DFT's forces, with a negative curvature along its mode. DFT relaxations from its two sides gave the structures before and after it. Those could stop at 0.05 eV/Å, so either may be a shelf and no true minimum.", "top_above_the_reactants_eV": {"rev-vdW-DF2": 1.52, "r²SCAN+rVV10": 1.57, "optB88-vdW": 1.61, "RPBE": 1.63, "range": "0.11 eV, 7% of their mean size (0.09 eV without RPBE)"}, "reaction_energy_eV": {"rev-vdW-DF2": 0.78, "r²SCAN+rVV10": 0.75, "optB88-vdW": 0.77, "RPBE": 0.77, "range": "0.03 eV, 4% of their mean size (0.03 eV without RPBE)", "signs": "agree"}, "rates": {"about": "By transition-state theory, at kT/h over the highest in free energy of the top and the two sides, with no tunnelling, diffusion or count of equivalent paths. Where two fragments meet, a constant is per site, and is to be multiplied by both coverages. The adsorbate's atoms vibrate harmonically on a rigid slab, with imaginary modes and those under 50 cm⁻¹ raised to that, which understates the entropy of what is loosely bound.", "°C": [200, 300, 400], "forward": {"rev-vdW-DF2_zero_point_change_to_the_top_eV": -0.11, "rev-vdW-DF2_prefactor_over_the_top_at_300_°C_per_s": "4.3e+12", "log10_rate_constant_per_s": {"rev-vdW-DF2": [-2.4, 0.2, 2.1], "r²SCAN+rVV10": [-3.0, -0.2, 1.7], "optB88-vdW": [-3.4, -0.6, 1.4], "RPBE": [-3.6, -0.7, 1.3], "range": [1.2, 0.9, 0.8], "range_without_RPBE": [1.0, 0.8, 0.7]}}, "backward": {"rev-vdW-DF2_zero_point_change_to_the_top_eV": -0.17, "rev-vdW-DF2_prefactor_over_the_top_at_300_°C_per_s": "3.1e+12", "log10_rate_constant_per_s": {"rev-vdW-DF2": [6.3, 7.4, 8.2], "r²SCAN+rVV10": [5.5, 6.7, 7.6], "optB88-vdW": [5.3, 6.6, 7.5], "RPBE": [5.1, 6.4, 7.3], "range": [1.2, 1.0, 0.9], "range_without_RPBE": [1.0, 0.8, 0.7]}}}, "in_rev-vdW-DF2": {"apart": {"CHCHCHCHCHCC*": "C to 3 Mo (×3); C to 1 Mo (×2); C to 2 Mo (×2)", "O*": "O to 3 Mo", "CCHCHCHCHCC*": "C to 3 Mo (×3); C to 1 Mo (×3); C to 2 Mo", "OH*": "O to 3 Mo"}, "along_the_path": {"before": {"eV_against_the_top_on_the_structures_mesh": -0.98, "parting_C11–H12_Å": 1.13, "forming_H12–O13_Å": 2.29, "bonded": "C to 3 Mo (×3); C to 2 Mo (×2); C to 1 Mo (×2); H to 1 Mo; O to 3 Mo"}, "top": {"eV_against_the_top_on_the_structures_mesh": 0.0, "parting_C11–H12_Å": 1.49, "forming_H12–O13_Å": 1.23, "bonded": "C to 3 Mo (×3); C to 2 Mo (×2); C to 1 Mo (×2); H to 1 Mo; O to 3 Mo"}, "after": {"eV_against_the_top_on_the_structures_mesh": -0.43, "parting_C11–H12_Å": 2.76, "forming_H12–O13_Å": 0.98, "bonded": "C to 3 Mo (×3); C to 2 Mo (×2); C to 1 Mo (×2); O to 2 Mo"}}, "at_the_top": {"bonds_to_the_slab_Å": {"C1–Mo(s)": [2.07, 2.13, 2.16], "C2–Mo(s)": [2.18, 2.23, 2.48], "C3–Mo(s)": [2.37, 2.62], "C5–Mo(s)": [2.22, 2.55], "C7–Mo(s)": [2.48], "C9–Mo(s)": [2.34], "C11–Mo(s)": [2.11, 2.13, 2.25], "H12–Mo(s)": [2.01], "O13–Mo(s)": [2.09, 2.09, 2.29]}, "own_bonds_Å": {"C1–C2": 1.43, "C2–C3": 1.47, "C3–C5": 1.49, "C5–C7": 1.46, "C7–C9": 1.44, "C9–C11": 1.43, "H12–O13": 1.23}, "bader_charge_e": -3.44, "bader_charges_e": {"C1": -0.81, "C2": -0.49, "C3": -0.19, "C5": -0.31, "C7": -0.14, "C9": -0.13, "C11": -0.86, "O13": -1.11}, "work_function_eV": {"clean": 4.84, "with_it": 4.45}, "d_band_centre_of_the_bonded_atoms_when_clean_eV": -0.21, "largest_move_of_a_slab_atom_Å": 0.23, "wavenumbers_cm-1": "1407i 157 225 238 281 317 333 368 382 416 433 447 461 481 482 521 537 595 692 750 753 796 862 883 963 1019 1059 1100 1136 1170 1189 1274 1325 1349 1450 2602 2971 3033 3057", "structure_Å": "C1 0.00 0.00 1.35; C2 -0.97 1.03 1.54; C3 -0.63 2.37 2.02; H4 0.17 2.45 2.77; C5 -1.56 3.54 1.93; H6 -2.66 3.33 2.11; C7 -1.11 4.85 2.38; H8 -0.19 4.94 2.96; C9 -2.04 5.93 2.35; H10 -1.96 6.76 3.07; C11 -3.16 5.77 1.47; H12 -4.61 5.90 1.78; O13 -5.78 5.82 1.42; Mo(s) -1.46 -0.92 0.09; Mo(s) 1.34 -0.98 0.11; Mo(s) 0.50 1.66 0.06; Mo(s) -2.44 1.55 -0.05; Mo(s) -0.48 4.13 0.09; Mo(s) -3.24 4.13 0.12; Mo(s) -1.54 6.65 0.18; Mo(s) -4.28 6.84 0.04; Mo(s) -5.95 4.20 0.10; Mo(s) -7.00 6.84 0.06"}}, "run_times": ["a search for a fragment's poses with the learned potential PET-MAD (76 atoms): 517 s on 16 vCPUs (AMD EPYC).", "a search for a step's saddles with the learned potential PET-MAD (77 atoms): 1,042 s on 16 vCPUs (AMD EPYC).", "rev-vdW-DF2 search for a saddle and its ends in our DFT code, with the learned potential PET-MAD choosing the steps (77 atoms): 698 s on 16 vCPUs (AMD EPYC).", "rev-vdW-DF2 relaxation of a slab in our DFT code (64 atoms): 29 s on 16 vCPUs (AMD EPYC).", "rev-vdW-DF2 single point on a slab in our DFT code, with a search for lower electronic states, 3 runs (64 to 77 atoms): 19 to 279 s each on 16 vCPUs (AMD EPYC).", "r²SCAN+rVV10 single point on a slab in our DFT code, with a search for lower electronic states, 2 runs (64 to 77 atoms): 107 to 123 s each on 16 vCPUs (AMD EPYC).", "optB88-vdW single point on a slab in our DFT code, with a search for lower electronic states, 2 runs (64 to 77 atoms): 37 to 47 s each on 16 vCPUs (AMD EPYC).", "RPBE single point on a slab in our DFT code, with a search for lower electronic states, 2 runs (64 to 77 atoms): 32 to 44 s each on 16 vCPUs (AMD EPYC).", "searches for saddles and their ends with a learned potential, and not DFT (77 atoms): 15 s on one shared H100.", "rev-vdW-DF2 force constants of an adsorbate by finite differences in our DFT code, 3 runs (77 atoms): 285 to 1,033 s each on 16 vCPUs (AMD EPYC, Intel Xeon)."]}